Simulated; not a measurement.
{"formula": "NdYb3S6", "space_group": "P2_1/m", "property": "electric field gradients and quadrupole couplings", "method": {"name": "r²SCAN+rVV10", "program": "our DFT code", "known_error": "In our tests on 74 crystals, none a known magnet or with a U, 83 quadrupole couplings lay typically 10% from the measured ones, but small ones can be far off, and in four salts with nearly degenerate d orbitals Fe's Mössbauer splittings were mostly 1.6 to 3 times too large."}, "notes": ["The gradients are for atoms at rest. Vzz is the tensor's principal value of largest size. A coupling is the size of eQVzz/h, for the isotope's tabulated quadrupole moment Q (Stone, IAEA, INDC(NDS)-0833, 2021). A site's number counts its element's sites in the structure's order.", "Spin–orbit coupling is left out, which can move the gradients at and beside Yb. In our tests it moved some heavy elements' by next to nothing, and Bi's in Bi₂Se₃ by over half.", "The gradients are those of the magnetic state, whose order, uneven filling of the orbitals or slight distortion can give a site a gradient or an asymmetry that the structure's symmetry forbids. Where it makes a site's atoms differ, the largest is given. An NQR line leaves out the hyperfine field of that order, which would split it.", "In our tests on five metals of lanthanides with 4f in the core, each relaxed in both codes, our DFT code's and VASP's gradients at atoms other than the lanthanide and Pt differed by up to a quarter, and small ones and their asymmetries by more.", "Any hyperfine field from the 4f moments of Nd is left out.", "The remaining notes are on the crystal's structure and ground state.", "Nd is calculated as trivalent, with its 4f electrons held in the core, so their moment and levels are left out. Its PAW file is pslibrary's, regenerated with an added f projector that was set by agreement with VASP.", "r²SCAN binds trivalent Yb too weakly, by about 0.6 eV for each Yb atom beyond its usual error, and divalent YbCl₂ by 0.4, in our tests against measurement. It also puts Yb's filled 4f levels too high, which narrows the gap of a compound of divalent Yb or closes it.", "r²SCAN+rVV10 can give a metal moments that are too large, or that the real one lacks, and can choose the wrong order."], "caution": "Some of these results are doubtful; see the notes after them.", "structure": {"cell": {"a": 11.199, "b": 3.951, "c": 10.828, "beta": 108.45}, "sites": [["Nd", "2e", 0.1985, 0.25, 0.0526], ["Yb", "2e", 0.0015, 0.25, 0.685], ["Yb", "2e", 0.3339, 0.25, 0.4457], ["Yb", "2e", 0.5854, 0.25, 0.1615], ["S", "2e", 0.1079, 0.25, 0.4752], ["S", "2e", 0.2528, 0.25, 0.8025], ["S", "2e", 0.5544, 0.25, 0.393], ["S", "2e", 0.595, 0.25, 0.9173], ["S", "2e", 0.7704, 0.25, 0.7326], ["S", "2e", 0.9607, 0.25, 0.1158]], "relaxed_in": "r²SCAN+rVV10", "starting_structure": "a calculated one from the Materials Project"}, "values": {"sites": {"Nd": {"Vzz_1e21_V_per_m2": null}, "Yb1": {"Vzz_1e21_V_per_m2": null}, "Yb2": {"Vzz_1e21_V_per_m2": null}, "Yb3": {"Vzz_1e21_V_per_m2": null}, "S1": {"Vzz_1e21_V_per_m2": 2.79, "asymmetry": 0.68, "Vzz_axis": "at 24° to its shortest bond (to Yb)", "isotope": "33S", "quadrupole_coupling_size_MHz": 4.69, "highest_NQR_line_MHz": 2.52}, "S2": {"Vzz_1e21_V_per_m2": -2.8, "asymmetry": 0.57, "Vzz_axis": "along b", "isotope": "33S", "quadrupole_coupling_size_MHz": 4.69, "highest_NQR_line_MHz": 2.47}, "S3": {"Vzz_1e21_V_per_m2": -1.8, "asymmetry": 0.73, "Vzz_axis": "along b", "isotope": "33S", "quadrupole_coupling_size_MHz": 3.03, "highest_NQR_line_MHz": 1.64}, "S4": {"Vzz_1e21_V_per_m2": -1.11, "asymmetry": 0.99, "isotope": "33S", "quadrupole_coupling_size_MHz": 1.86, "highest_NQR_line_MHz": 1.07}, "S5": {"Vzz_1e21_V_per_m2": -2.44, "asymmetry": 0.82, "Vzz_axis": "at 66° to its shortest bond (to Yb)", "isotope": "33S", "quadrupole_coupling_size_MHz": 4.1, "highest_NQR_line_MHz": 2.27}, "S6": {"Vzz_1e21_V_per_m2": 1.52, "asymmetry": 0.44, "Vzz_axis": "along c", "isotope": "33S", "quadrupole_coupling_size_MHz": 2.55, "highest_NQR_line_MHz": 1.31}}}, "ground_state": {"method": "r²SCAN+rVV10", "program": "our DFT code", "energy_above_hull_meV_per_atom": 53, "magnetic_order_without_the_4f_moments_of_Nd": "antiferromagnetic"}, "notes_on_the_results": {"notes": ["In 10²¹ V/m², Vzz comes out as +2.23 (asymmetry 0.32) at Nd. That isn't given as a value, since the 4f electrons are frozen as a round shell, which leaves out their own gradient.", "In 10²¹ V/m², Vzz comes out as −6.76 (asymmetry 0.54) at Yb1, +6.69 (asymmetry 0.19) at Yb2 and +4.52 (asymmetry 0.36) at Yb3. That isn't given as a value, since the f shell may be partly filled, and this calculation can't be relied on for which of its orbitals are filled.", "By Löwdin's projections, S1's p orbital along the axis of Vzz holds 1.50 electrons, and the two across it 1.56 each on average; S2's p orbital along the axis of Vzz holds 1.61 electrons, and the two across it 1.53 each on average; S5's p orbital along the axis of Vzz holds 1.61 electrons, and the two across it 1.55 each on average. These counts move charge from anions to cations, so they compare only between sites with like neighbours, and to about 0.03 electron. In our tests an imbalance of under 0.2 electron followed the gradient poorly.", "Where the asymmetry is near 1, Vzz's sign and axis say little.", "The remaining notes are on the crystal's structure and ground state.", "The crystal's relaxation moved far from the starting structure.", "With an open 4f shell on Yb, the crystal may really have a gap: in our tests r²SCAN left none in NaYbS₂, to which HSE06 gave 2.2 eV."]}, "run_times": {"this_property": ["Our DFT code, r²SCAN+rVV10 single point with electric field gradients, with its SCF unconverged, 2 runs (20 atoms, spin-polarised): 16 min (210 k-points) and 24 min (400 k-points) on 16 vCPUs (AMD EPYC).", "Our DFT code, r²SCAN+rVV10 single point with electric field gradients, 2 runs (20 atoms, spin-polarised): 13 min (210 k-points) and 33 min (400 k-points) on 32 vCPUs.", "Our DFT code, r²SCAN+rVV10 single point, with its SCF unconverged (20 atoms, 324 k-points, spin-polarised): 23 min on 16 vCPUs (AMD EPYC).", "Our DFT code, r²SCAN+rVV10 single point (20 atoms, 324 k-points, spin-polarised): 33 min on 32 vCPUs (AMD EPYC).", "Together these used 59 vCPU-hours."]}}